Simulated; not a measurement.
{"formula": "Ba2CuMoO6", "space_group": "C2", "property": "Bader charges", "method": {"name": "r²SCAN+U (U = 3 eV on Cu and 2.7 eV on Mo), with Bader's analysis of the density", "program": "our DFT code", "known_error": "In our tests on over 100 crystals, our DFT code's and VASP's mean charges of an element differed by 0.01 e in the median, and by about 0.3 e at most, in perchlorates, where our DFT code's match a calculation with all the electrons."}, "notes": ["A Bader charge is not an oxidation state: in a salt it's usually smaller, and in an alloy it also counts how the atoms share the space.", "Our own script averages the atoms' charges, and gives any maximum of the density on a bond between two like atoms of a non-metal or metalloid to those atoms.", "The remaining notes are on the crystal's structure and ground state.", "In our tests on ten oxides and oxychlorides of divalent Cu, the gap in r²SCAN with a U missed measured ones by 0.4 eV on average, and was from 1.0 too narrow to 0.4 too wide.", "r²SCAN+U can choose the wrong magnetic order, or give one to a crystal that really has none.", "With a U, an order of the d orbitals can distort a crystal far more than it really does."], "values": {"mean_charges_e": {"Ba": 1.63, "Cu": 1.19, "Mo": 2.86, "O": -1.22}, "mean_basin_volumes_Å3": {"Ba": 22.3, "Cu": 9.0, "Mo": 8.2, "O": 12.8}}, "structure": {"cell": {"a": 9.962, "b": 5.846, "c": 10.102, "beta": 109.28}, "sites": [["Ba", "4c", 0.1249, 0, 0.3788], ["Ba", "4c", 0.2129, 0.4694, 0.1466], ["Cu", "4c", 0.0984, 0.4635, 0.7822], ["Mo", "2a", 0, 0.9521, 0], ["Mo", "2b", 0, 0.5155, 0.5], ["O", "4c", 0.0418, 0.171, 0.8843], ["O", "4c", 0.0537, 0.7071, 0.8941], ["O", "4c", 0.098, 0.4961, 0.364], ["O", "4c", 0.1195, 0.2765, 0.6209], ["O", "4c", 0.1285, 0.7385, 0.5991], ["O", "4c", 0.1946, 0.9541, 0.1238]], "relaxed_in": "r²SCAN+U (U = 3 eV on Cu and 2.7 eV on Mo)", "starting_structure": "a calculated one from the Alexandria database"}, "ground_state": {"method": "r²SCAN+U", "program": "our DFT code", "energy_above_hull_meV_per_atom": 35, "magnetic_order": "antiferromagnetic"}, "notes_on_the_results": {"notes": ["The remaining notes are on the crystal's structure and ground state.", "The crystal's relaxation began in space group R-3m with 20 atoms in the primitive cell, and didn't keep that symmetry."]}, "run_times": {"this_property": ["Our DFT code, r²SCAN+U single point with Bader charges (40 atoms, 98 k-points, spin-polarised): 3.7 min on 16 vCPUs (AMD EPYC)."]}}